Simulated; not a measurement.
{"formula": "Ca3Ni6RuB2", "space_group": "R-3m", "property": "relaxed structure and formation energy", "method": {"name": "r²SCAN", "program": "dft", "known_error": "On alloys and other crystals with few anions or none in our tests, it missed measured formation enthalpies by 0.05 eV per atom and volumes by 1.5% on average. Its competing phases and elements may have used any of our builds. Put on one zero, their energies agreed within 0.13 meV per atom in nine of ten, but about one magnetic run in fifty ended in another state."}, "notes": ["A learned potential took the relaxation's first steps, and DFT finished it. No distortion of lower symmetry was looked for, except any that an order of spins or orbitals brings, so the crystal may be unstable against one.", "The hull is built from a list of measured and predicted phases of these elements, in the same method. Most of those were relaxed by a learned potential and then loosely by DFT, which in a few left the potential's cell as it was.", "In our tests the cohesive energies of 22 transition metals missed by 0.4 eV per atom on average, and a compound carries its elements' errors in proportion.", "The states at the Fermi level are averaged over about 0.1 eV.", "A label such as Ca1 counts that element's sites, in the structure's order.", "Our list of phases has no other structure of this formula, so none was compared."], "structure": {"cell": {"a": 5.102, "c": 21.534}, "sites": [["Ca", "3a", 0, 0, 0], ["Ca", "6c", 0, 0, 0.146], ["Ni", "18h", 0.1617, 0.8383, 0.3969], ["Ru", "3b", 0, 0, 0.5], ["B", "6c", 0, 0, 0.3308]], "relaxed_in": "r²SCAN", "before_relaxation": {"source": "a calculated one, made by putting other elements into a structure from the Materials Project or the Crystallography Open Database and relaxing it with the learned potential PET-OMat", "space_group": "R-3m", "cell": {"a": 5.148, "c": 21.537}, "sites": [["Ca", "3a", 0, 0, 0], ["Ca", "6c", 0, 0, 0.1447], ["Ni", "18h", 0.162, 0.838, 0.3975], ["Ru", "3b", 0, 0, 0.5], ["B", "6c", 0, 0, 0.331]]}}, "values": {"formation_energy_eV_per_atom": -0.255, "energy_above_hull_meV_per_atom": 42, "cohesive_energy_eV_per_atom": 4.66, "band_gap_eV": 0.0, "states_at_fermi_level_per_eV_per_atom": 0.73, "unenhanced_sommerfeld_coefficient_mJ_per_K2_per_mol_of_atoms": 1.72, "density_g_per_cm3": 6.11, "volume_Å3_per_atom": 13.49, "magnetic_order": "none", "dimensions_of_bonding": 3, "is_polar": false, "nearest_neighbours_Å": {"Ni–B": 2.01, "Ni–Ru": 2.64, "Ca–Ni": 2.9, "Ca–Ru": 2.98}, "neighbours": {"Ca1": "12 Ni at 2.90 Å, 6 B at 2.95 Å and 2 Ca at 3.14 Å", "Ca2": "3 Ru at 2.98 Å, 9 Ni (3 at 3.07 and 6 at 3.11 Å) and 4 Ca (3 at 3.08 and 1 at 3.14 Å)", "Ni": "2 B at 2.01 and 2.02 Å (94° apart), 5 Ni (2 at 2.47, 2 at 2.63 and 1 at 2.74 Å), 1 Ru at 2.64 Å and 5 Ca (2 at 2.90, 1 at 3.07 and 2 at 3.11 Å)", "Ru": "6 Ni at 2.64 Å and 6 Ca at 2.98 Å [icosahedron]", "B": "6 Ni (3 at 2.01 and 3 at 2.02 Å) and 3 Ca at 2.95 Å"}, "lowest_mixture_of_other_formulas": [{"formula": "Ca3Ni7B2", "space_group": "R-3m", "share_of_atoms": 0.842, "formation_energy_eV_per_atom": -0.316, "structure_is_from": "the Materials Project"}, {"formula": "CaRuB", "space_group": "P4/nmm", "share_of_atoms": 0.079, "formation_energy_eV_per_atom": -0.36, "structure_is_from": "Alexandria"}, {"formula": "Ru", "share_of_atoms": 0.057}, {"formula": "Ca3Ni2", "space_group": "C2/m", "share_of_atoms": 0.022, "formation_energy_eV_per_atom": -0.102, "structure_is_from": "our own calculations"}], "energy_above_that_mixture_meV_per_atom": 42}, "notes_on_the_results": {"notes": ["The formation energy is relative to fcc Ca, ferromagnetic fcc Ni, hcp Ru and α-rhombohedral B.", "No lower state came from starting with parallel or opposed spins."]}, "run_times": {"relaxation_and_ground_state": ["r²SCAN single point, 10 runs: from 10 s (12 atoms, 196 k-points, spin-polarised, light settings) to 76 s (24 atoms, 128 k-points, spin-polarised, light settings) on 4 vCPUs, summing to 4.5 min.", "r²SCAN relaxation (12 atoms, 256 k-points, 5 steps): 17 s on 4 vCPUs (Intel Xeon 6975P-C).", "r²SCAN single point with band energies (12 atoms, 320 k-points, bands at 150 k-points): 20 s on 4 vCPUs (Intel Xeon 6975P-C).", "Together these used 20 vCPU-minutes."]}}